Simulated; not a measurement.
{"formula": "Sr2In5Al3", "space_group": "P-4m2", "property": "orbital make-up of the electronic states", "method": {"name": "r²SCAN, with Löwdin's projections of the states", "program": "our DFT code", "known_error": "In our tests on 61 crystals, our DFT code and VASP agreed within 0.05 eV on a centre and 1 point on a share nine times in ten, but another choice of orbitals often changes a share by 10 to 60% of itself, and typically moves a centre by 0.1 eV, or by 0.3 for an early metal's d and 0.7 for a metal's p."}, "notes": ["Our DFT code projects the states on free atoms' orbitals, made orthogonal by Löwdin's method, and our own script averages over energy, so counts and shares are approximate.", "A shell's centre is the mean energy of the middle 80% of its filled states, over all its element's atoms, and its marks are the means around their 10% and 90% points. Its count includes its share of the bonds, so a formally empty shell has one too.", "Energies are from the Fermi level, and states are counted down to −17 eV. A shell may have gaps between its marks, so its centre is a mean and needn't be a level. Weight in a distant band can pull a mark far out, and the centre too.", "Densities of states are of both spins, and are converged to about 5%, except beside narrow peaks and in dips. Those at the Fermi level are averaged over about 0.1 eV, so beside a steep edge they take in its tail.", "The rest of the states lies in shells that aren't named, such as most elements' outer s, or in no orbital, as between the atoms. Most metals' empty p shells aren't projected on, so their neighbours' counts and shares take in part of that weight.", "The empty d shell of Sr is projected on for the shares, and not for the counts.", "The d shell of Sr is wide enough to take in part of the neighbours' states, so its weight at the Fermi level can be too high.", "These states are calculated without spin–orbit coupling, which would split In 5p."], "values": {"filled_shells": {"In 5s": {"electrons_per_atom": 1.1, "centre_eV": -6.04, "lower_mark_eV": -9.0, "upper_mark_eV": -2.1}, "In 5p": {"electrons_per_atom": 2.3, "centre_eV": -3.21, "lower_mark_eV": -7.4, "upper_mark_eV": -0.8}, "Al 3p": {"electrons_per_atom": 2.4, "centre_eV": -3.12, "lower_mark_eV": -7.1, "upper_mark_eV": -0.9}}, "states_at_the_fermi_level_per_eV_per_atom": 0.21, "mean_states_per_eV_per_atom_in_ranges_from_the_fermi_level": {"−1.5 to 0 eV": 0.33, "−0.3 to 0 eV": 0.19, "0 to 0.3 eV": 0.26, "0 to 1.5 eV": 0.46}, "shares_at_the_fermi_level_percent": {"In 5p": 38, "Al 3p": 25, "Sr 4d": 14, "In 5s": 13, "the rest": 10}, "states_at_the_fermi_level_per_eV_per_atom_of_its_element": {"Sr 4d": 0.15, "In 5s": 0.053, "In 5p": 0.16, "Al 3p": 0.17}}, "structure": {"cell": {"a": 4.746, "c": 11.698}, "sites": [["Sr", "2g", 0, 0.5, 0.2627], ["In", "1a", 0, 0, 0], ["In", "1b", 0.5, 0.5, 0], ["In", "1c", 0.5, 0.5, 0.5], ["In", "2g", 0, 0.5, 0.8513], ["Al", "1d", 0, 0, 0.5], ["Al", "2g", 0, 0.5, 0.6231]], "relaxed_in": "r²SCAN", "starting_structure": "a calculated one from the Alexandria database"}, "ground_state": {"method": "r²SCAN", "program": "our DFT code", "energy_above_hull_meV_per_atom": 46, "magnetic_order": "none"}, "notes_on_the_results": {"notes": ["Within 1.5 eV of the Fermi level the density of states, per eV and atom and averaged over about 0.1 eV, is highest (0.63) at +0.75 eV. Within 1.5 eV of the Fermi level it is lowest (0.16) at −0.10 eV."]}, "run_times": {"this_property": ["Our DFT code, r²SCAN single point with density of states, 2 runs (10 atoms, 192 k-points, 1,176-point k-mesh for the density of states): 36 to 38 s each on 16 vCPUs (AMD EPYC).", "Of these, the runs added for the analysis of the shells (methods run: r²SCAN) used 9.6 vCPU-minutes.", "Of these, the runs added for the analysis of the Fermi level (methods run: r²SCAN) used 10 vCPU-minutes.", "A calculation may also rest on runs that weren't added for it."]}}